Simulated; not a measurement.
{"formula": "Sc2FeAl", "space_group": "P4/mmm", "property": "altermagnetism and spin splitting", "method": {"name": "r²SCAN", "program": "dft", "known_error": "Its classing of a given order agreed with a second analysis for all 137 antiferromagnets in our tests, so it is as sure as the calculated order and structure."}, "notes": ["The remaining notes are on the crystal's structure and ground state.", "r²SCAN puts the magnetic metals Cr, Fe and Co too low in energy beside many of their compounds, so one that has been made can seem unstable, most of all where that element is among its competing phases.", "r²SCAN can give a metal moments that are too large, or that the real one lacks, and can choose the wrong order."], "caution": "The crystal's structure or ground state is in some doubt; see the notes after the results.", "structure": {"cell": {"a": 3.265, "c": 6.788}, "sites": [["Sc", "2g", 0, 0, 0.2259], ["Fe", "1c", 0.5, 0.5, 0], ["Al", "1d", 0.5, 0.5, 0.5]], "relaxed_in": "r²SCAN", "starting_structure": "a calculated one from the Alexandria database"}, "values": {"is_altermagnet": false, "largest_spin_moment_within_a_sphere_μB": 2.35}, "ground_state": {"method": "r²SCAN", "program": "dft", "energy_above_hull_meV_per_atom": 78, "magnetic_order": "antiferromagnetic", "kind_of_order_is_decided_in_this_method": false}, "notes_on_the_results": {"notes": ["In the calculated order, spins are parallel out to 6.53 Å, and opposed in all of the Fe–Fe pairs at 6.79 Å and in none at 7.30 Å. The real crystal's pattern can be another.", "It isn't an altermagnet, since a translation takes one spin's atoms to the other's, which makes the two spins' bands the same at every k-point. None of the orders that were searched is one.", "The remaining notes are on the crystal's structure and ground state.", "Learned potentials relaxed some other structures of this formula and put them higher, and DFT didn't calculate them, so one may still be lower.", "The magnetic order is undecided, since the lowest states are too close to rank with confidence.", "Against the structure on which the magnetic orders were first compared, the lowest one's relaxation strains the crystal by up to 2.4%."]}}